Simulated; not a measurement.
{"formula": "C12H10Br2N2Zn", "space_group": "P-1", "property": "band gap", "method": {"name": "HSE06, without phonons or spin–orbit coupling, but for the values that name the coupling", "program": "dft", "known_error": ""}, "notes": ["HSE06's band edges were sought on its k-mesh, at points where the ground state's bands lie at or near their edges, and where its own levels pointed to a narrower gap. So a place that symmetry doesn't fix is usually taken from those bands, and is only rough.", "Coordinates of k are in the reciprocal axes of the conventional cell."], "structure": {"cell": {"a": 7.673, "b": 8.737, "c": 10.043, "alpha": 103.2, "beta": 100.6, "gamma": 98.32}, "sites": [["N", "2i", 0.1803, 0.0805, 0.2991], ["N", "2i", 0.251, 0.9469, 0.051], ["H", "2i", 0.1121, 0.5177, 0.39], ["H", "2i", 0.1194, 0.3553, 0.5693], ["H", "2i", 0.1588, 0.0747, 0.4993], ["H", "2i", 0.1506, 0.3894, 0.1524], ["H", "2i", 0.2275, 0.1613, -0.0044], ["H", "2i", 0.2608, 0.0446, 0.8093], ["H", "2i", 0.3434, 0.6707, 1.0158], ["H", "2i", 0.3444, 0.8892, 0.603], ["H", "2i", 0.428, 0.5162, 0.8061], ["H", "2i", 0.4267, 0.6261, 0.5987], ["Zn", "2i", 0.215, 0.8531, 0.2172], ["C", "2i", 0.129, 0.3942, 0.3648], ["C", "2i", 0.1322, 0.3055, 0.4632], ["C", "2i", 0.1559, 0.1478, 0.4253], ["C", "2i", 0.152, 0.3239, 0.2321], ["C", "2i", 0.1808, 0.1675, 0.2037], ["C", "2i", 0.2215, 0.0911, 0.0718], ["C", "2i", 0.2959, 0.8668, 0.9273], ["C", "2i", 0.2958, 0.9289, 0.8103], ["C", "2i", 0.3433, 0.7179, 0.9248], ["C", "2i", 0.3417, 0.8409, 0.693], ["C", "2i", 0.3905, 0.6314, 0.8072], ["C", "2i", 0.3889, 0.6924, 0.6908], ["Br", "2i", 0.0671, 0.3222, 0.8324], ["Br", "2i", 0.4502, 0.7574, 0.3342]], "relaxed_in": "r²SCAN+rVV10", "starting_structure": "a measured one from the Crystallography Open Database"}, "values": {"band_gap_eV": 2.85, "gap_type": "indirect", "valence_top_at": "zone-boundary point k = (0.5, 0.5, −0.5)", "conduction_bottom_at": "Γ", "least_direct_gap_eV": 2.97, "least_direct_gap_at": "near k = (0.37, 0.02, −0.12)", "band_gap_with_spin_orbit_eV": 2.84}, "ground_state": {"method": "r²SCAN+rVV10", "program": "dft", "energy_above_hull_meV_per_atom": 202, "band_gap_eV": 2.18, "magnetic_order": "none"}, "notes_on_the_results": {"notes": ["The gap with spin–orbit coupling is HSE06's, less the 0.01 eV that the coupling takes from the gap in r²SCAN on this structure."]}, "run_times": {"this_property": ["HSE06 single point with band energies (54 atoms, 18 k-points, bands at 8 k-points): 70 s on 32 vCPUs (Intel Xeon).", "r²SCAN single point, 2 runs (54 atoms): 4 s (18 k-points) and 30 s (75 k-points) on 16 vCPUs.", "r²SCAN single point with band energies, 3 runs (54 atoms, 18 k-points): from 18 s (bands at 30 k-points) to 30 s (bands at 77 k-points) on 16 vCPUs (Intel Xeon), summing to 76 s.", "r²SCAN+SOC single point with band energies (54 atoms, 18 k-points, with a search for the band edges over many further k-points): 37 s on 16 vCPUs (Intel Xeon).", "Together these used 77 vCPU-minutes.", "Of these, the runs added for a study of the band edges with spin–orbit coupling (methods run: r²SCAN, r²SCAN+SOC) used 39 vCPU-minutes.", "A calculation may also rest on runs that weren't added for it."]}}